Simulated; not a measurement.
{"formula": "LiGaAs2O7", "space_group": "C2", "property": "Seebeck coefficient against doping and temperature", "of": {"carriers": "holes"}, "method": {"name": "Boltzmann equation at a constant relaxation time, on HSE06's bands with spin–orbit coupling, as our own script fitted them to its levels and r²SCAN's", "program": "The DFT code and BoltzTraP2 26.3.1", "known_error": "In our only tests with gaps over 1 eV in r²SCAN, on three oxides and TiCoSb, whose gaps reach 2.2 eV, it fell short of all 14 measured coefficients, typically by a third."}, "notes": ["BoltzTraP2 interpolated the bands from 240 k-points that symmetry leaves distinct, and misses further points near the edges by about 1 meV.", "Each mass is that of one parabolic band with as many holes and the same conductivity or Seebeck coefficient.", "The values without an axis are for grains of all orientations side by side. In so low a symmetry the axes are the conductivity's principal ones, which are found anew at each doping and temperature.", "While one sign of carrier conducts, the coefficient depends on how the relaxation time changes with energy, and not on its length. The second set of values has scattering in proportion to the density of states, which in doped crystals missed measurements by more, nearly always falling short, and sometimes had the wrong sign.", "Doping only moves the Fermi level in the static crystal's bands, which is crude at 10²¹ per cm³. Phonon drag and polarons are left out, and whether the crystal can be so doped or so heated isn't calculated.", "The remaining notes are on the crystal's structure and ground state.", "The gap in r²SCAN is typically 20 to 30% too narrow, by our tests."], "caution": "Some of these results are doubtful; see the notes after them.", "values": {"net_doping_per_cm3": [1e+18, 1e+19, 1e+20, 1e+21], "seebeck_coefficient_microvolt_per_K": {"300 K": [706, 508, 313, 144], "600 K": [797, 598, 401, 208], "900 K": [840, 641, 443, 247]}, "seebeck_coefficient_with_scattering_by_density_of_states_microvolt_per_K": {"300 K": [639, 441, 246, 70], "600 K": [728, 530, 332, 141], "900 K": [782, 584, 386, 191]}, "seebeck_coefficient_by_axis_microvolt_per_K": {"best conducting": {"300 K": [697, 499, 303, 130], "600 K": [784, 586, 388, 196], "900 K": [827, 629, 431, 234]}, "second": {"300 K": [708, 510, 316, 151], "600 K": [800, 602, 404, 211], "900 K": [840, 642, 443, 246]}, "third": {"300 K": [742, 544, 349, 181], "600 K": [830, 631, 433, 238], "900 K": [872, 674, 476, 279]}}, "conductivity_over_relaxation_time_1e18_per_ohm_m_s": {"300 K": [0.0075, 0.075, 0.74, 6.8], "600 K": [0.0053, 0.053, 0.53, 4.8], "900 K": [0.0037, 0.037, 0.37, 3.5]}, "conductivity_over_relaxation_time_by_axis_1e18_per_ohm_m_s": {"best conducting": {"300 K": [0.013, 0.13, 1.3, 11], "600 K": [0.0082, 0.082, 0.81, 7.2], "900 K": [0.0055, 0.055, 0.54, 5.0]}, "second": {"300 K": [0.0071, 0.07, 0.7, 6.6], "600 K": [0.0052, 0.052, 0.52, 4.8], "900 K": [0.0037, 0.037, 0.37, 3.4]}, "third": {"300 K": [0.0027, 0.027, 0.27, 2.9], "600 K": [0.0026, 0.026, 0.25, 2.5], "900 K": [0.0021, 0.021, 0.21, 2.0]}}, "fermi_level_below_the_valence_band_top_eV": {"300 K": [-0.15, -0.09, -0.03, 0.05], "600 K": [-0.36, -0.24, -0.12, 0.0], "900 K": [-0.61, -0.43, -0.25, -0.06]}, "conductivity_mass_in_electron_masses": {"300 K": [3.8, 3.8, 3.8, 4.1], "600 K": [5.3, 5.3, 5.3, 5.8], "900 K": [7.5, 7.5, 7.6, 8.1]}, "seebeck_mass_in_electron_masses": {"300 K": [5.2, 5.2, 5.2, 5.8], "600 K": [5.2, 5.2, 5.2, 5.1], "900 K": [4.9, 4.9, 4.9, 4.7]}, "highest_power_factor_over_relaxation_time_1e10_W_per_m_K2_s": {"300 K": 14, "600 K": 21, "900 K": 21}, "doping_at_that_power_factor_per_cm3": {"300 K": 1e+21, "600 K": 1e+21, "900 K": 1e+21}, "seebeck_coefficient_at_that_power_factor_microvolt_per_K": {"300 K": 144, "600 K": 208, "900 K": 247}, "gap_of_these_bands_eV": 5.03}, "structure": {"cell": {"a": 6.654, "b": 8.191, "c": 4.703, "beta": 104.17}, "sites": [["Li", "2a", 0, 0, 0], ["Ga", "2a", 0, 0.3752, 0], ["As", "4c", 0.2151, 0.7152, 0.4065], ["O", "2b", 0, 0.8014, 0.5], ["O", "4c", 0.1067, 0.1946, 0.2736], ["O", "4c", 0.1631, 0.5308, 0.2633], ["O", "4c", 0.25, 0.3578, 0.8336]], "relaxed_in": "r²SCAN", "starting_structure": "a calculated one from the Materials Project"}, "ground_state": {"method": "r²SCAN", "program": "dft", "energy_above_hull_meV_per_atom": 0, "magnetic_order": "none"}, "notes_on_the_results": {"notes": ["The bands are r²SCAN's, corrected by a fit to HSE06's own levels at 53 k-points. Near the edges the fit misses a point that is left out of it by about 4 meV, on average.", "The bands have a gap of 5.03 eV, against a gap of 3.77 eV in r²SCAN with spin–orbit coupling.", "Within 0.3 eV of their top, the valence bands have maxima at the zone-boundary point k = (0, 0, 0.5) (one valley), at Γ (one valley, 0.25 eV lower), at the zone-boundary point k = (0.5, 0.5, 0) (2 valleys, 0.25 eV lower) and at the zone-boundary point k = (0, 0, 0.5) (one valley, 0.28 eV lower). Here k is in the reciprocal axes of the conventional cell. Valleys with a barrier of under 15 meV between them count as one.", "The highest power factor is sought among the dopings of 10¹⁷ to 10²¹ per cm³ that give the coefficient the carriers' own sign, and leave the Fermi level within 0.5 eV of the gap. At 300, 600 and 900 K it is still rising at one of those limits."]}, "run_times": {"this_property": ["r²SCAN+SOC single point with band energies, 5 runs (11 atoms, 80 k-points): from 6 s (bands at 14 k-points) to 23 s (bands at 132 k-points) on 16 vCPUs (AMD EPYC), summing to 69 s.", "Gaussian-process model of a hybrid's correction to the bands, 3 runs: 2 to 4 s each on 4 vCPUs (AMD EPYC), summing to 8 s.", "HSE06+SOC single point with band energies, 2 runs (11 atoms, 36 k-points, light settings): 73 s (bands at 17 k-points) and 74 s (bands at 22 k-points) on 16 vCPUs (AMD EPYC).", "BoltzTraP2, band interpolation and Boltzmann transport (11 atoms, 18 bands, 240 irreducible k-points): 10 s on 4 vCPUs (AMD EPYC).", "BoltzTraP2, band interpolation and search for valleys (11 atoms, 18 bands, 240 irreducible k-points): 5 s on 4 vCPUs (AMD EPYC).", "Together these used 59 vCPU-minutes."]}}